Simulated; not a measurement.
{"formula": "Ag2ZnBr4", "space_group": "I-42m", "property": "effective masses", "method": {"name": "r²SCAN+rVV10 without spin–orbit coupling or phonons, as the bare bands' conductivity masses, averaged over each edge's carriers at 300 K", "program": "The DFT code and BoltzTraP2 26.3.1", "known_error": "In our tests against HSE06 with spin–orbit coupling, r²SCAN's mean masses were 8% off for the electrons of 12 semiconductors and 13% off for the holes of nine, which were mostly too light."}, "notes": ["A carrier's mass is the harmonic mean over directions.", "The distance to the next band is the least at one k-point, among the states within 0.1 eV of the edge.", "Spin–orbit coupling splits a degenerate valence top, and can make the holes' density-of-states mass lighter.", "The remaining notes are on the crystal's structure and ground state.", "r²SCAN+rVV10 puts Cu's and Ag's filled d levels too high, so such a compound's gap is typically 1 to 2 eV too narrow, and can close."], "structure": {"cell": {"a": 5.915, "c": 11.648}, "sites": [["Ag", "4d", 0, 0.5, 0.25], ["Zn", "2a", 0, 0, 0], ["Br", "8i", 0.2481, 0.2481, 0.1064]], "relaxed_in": "r²SCAN+rVV10", "starting_structure": "a calculated one, made by putting other elements into a structure from the Materials Project or the Crystallography Open Database and relaxing it with the learned potential PET-OMat"}, "values": {"electron_mass_mₑ": 0.3, "electron_density_of_states_mass_mₑ": 0.29, "effective_density_of_conduction_states_at_300_K_per_cm3": 4e+18, "conduction_bottom_at": "Γ", "distance_to_the_next_conduction_band_eV": 2.78, "hole_mass_mₑ": 1.7, "hole_masses_by_direction_mₑ": {"in the ab plane": 1.6, "along c": 1.7}, "hole_density_of_states_mass_mₑ": 2.5, "effective_density_of_valence_states_at_300_K_per_cm3": 1e+20, "valence_top_at": "Γ", "distance_to_the_next_valence_band_eV": 0.0}, "ground_state": {"method": "r²SCAN+rVV10", "program": "dft", "energy_above_hull_meV_per_atom": 43, "magnetic_order": "none"}, "notes_on_the_results": {"notes": ["Two bands meet at the valence top, to within 5 meV.", "The remaining notes are on the crystal's structure and ground state.", "Another structure of this formula, one built by analogy with a form of Ag₂ZnI₄, in space group Pmn2_1, lies 9 meV per atom below the crystal."]}, "run_times": {"this_property": ["r²SCAN+rVV10 single point with band energies, 2 runs (7 atoms, 75 k-points): 6 s (bands at 30 k-points) and 7 s (bands at 46 k-points) on 4 vCPUs (AMD EPYC).", "r²SCAN+rVV10 single point with band energies, 4 runs (7 atoms, 75 k-points): from 7 s (bands at 251 k-points) to 16 s (bands at 320 k-points) on 16 vCPUs (AMD EPYC), summing to 45 s.", "BoltzTraP2, band interpolation and Boltzmann transport (7 atoms, 4 bands, 470 irreducible k-points): 11 s on 4 vCPUs (Intel Xeon).", "Together these used 14 vCPU-minutes."]}}